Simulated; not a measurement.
{"material": "amorphous Ni₅₁N₂₈Si₂₁", "nominal_atomic_percent": {"N": 28.0, "Ni": 51.0, "Si": 21.0}, "how_its_cells_were_made": "The learned potential PET-MAD-S 1.6 cooled 6 melts of about 100 atoms (starting temperature 2000 to 2400 K) at 45 to 53 K/ps, with its pressure corrected to DFT's, to 45% of their starting temperature, and then to 300 K in a few ps. VASP, in r²SCAN at one k-point, without spin, then relaxed each glass's atoms and volume at 0 K. Springs keep nitrogen atoms from pairing while a cell is hot, so a real melt might lose that nitrogen as gas. So fast a quench leaves more disorder than a real glass has, and the composition may really crystallise or unmix. A quench can leave far fewer Si–N bonds than a sputtered film has.", "caution": "Some of these results are doubtful; see the notes after them.", "cell": "Number 3 of 6. One cell's values scatter about the glass's.", "atoms_in_the_cell": {"N": 28, "Ni": 51, "Si": 21}, "structure": {"method": "A learned potential's quench, relaxed in r²SCAN by VASP.", "cubic_cell_side_angstrom": 10.21, "positions_angstrom": {"N": [[6.04, 9.09, 6.68], [7.59, 8.46, 8.79], [6.24, 1.84, 0.67], [6.94, 8.77, 4.29], [5.27, 1.55, 6.42], [7.98, 1.7, 4.69], [2.17, 0.75, 9.57], [0.92, 0.55, 5.85], [3.0, 8.22, 9.56], [9.03, 1.42, 9.98], [2.27, 0.2, 2.19], [8.67, 6.48, 4.39], [1.32, 6.07, 10.1], [8.04, 0.77, 7.53], [4.99, 0.04, 8.94], [8.84, 8.55, 6.35], [8.69, 6.74, 0.63], [1.32, 7.98, 6.4], [0.62, 7.13, 2.74], [5.44, 8.81, 1.24], [3.25, 9.86, 7.22], [2.86, 1.95, 4.42], [4.99, 0.51, 3.3], [2.73, 4.54, 2.09], [9.46, 6.06, 7.11], [0.08, 8.29, 8.95], [2.99, 9.32, 4.58], [0.59, 3.22, 8.28]], "Ni": [[6.37, 9.28, 10.0], [0.27, 0.15, 9.82], [7.27, 2.44, 2.12], [7.52, 5.78, 7.3], [10.14, 9.81, 4.49], [9.33, 2.04, 8.21], [4.34, 5.57, 4.91], [7.16, 1.39, 9.32], [9.55, 8.56, 2.53], [1.05, 7.44, 4.5], [3.6, 3.2, 1.2], [8.45, 3.28, 0.08], [6.14, 7.25, 8.81], [3.2, 3.71, 3.63], [9.57, 1.93, 3.6], [3.98, 7.73, 1.01], [2.21, 6.03, 3.06], [9.44, 4.55, 8.27], [9.29, 1.29, 5.93], [3.7, 6.61, 8.75], [1.68, 8.4, 2.0], [5.61, 7.87, 5.29], [4.58, 1.63, 9.96], [2.84, 6.84, 6.32], [7.52, 5.54, 9.96], [7.11, 2.02, 6.5], [10.06, 1.93, 1.2], [3.01, 5.51, 0.6], [0.81, 3.72, 6.56], [9.95, 5.24, 0.43], [6.12, 1.69, 4.18], [6.85, 5.84, 4.49], [2.19, 2.35, 8.38], [0.31, 4.1, 4.26], [4.3, 2.79, 5.48], [6.94, 4.87, 2.12], [1.28, 3.48, 2.14], [5.01, 6.35, 2.77], [1.58, 4.65, 8.97], [6.82, 7.44, 1.33], [9.0, 6.28, 2.49], [3.43, 4.53, 7.11], [5.51, 5.01, 8.57], [8.49, 0.03, 1.0], [6.08, 4.26, 6.15], [5.9, 0.41, 1.7], [5.58, 8.74, 3.03], [5.97, 3.57, 0.18], [7.84, 3.55, 4.35], [7.83, 0.11, 3.57], [5.17, 2.76, 7.84]], "Si": [[5.6, 3.98, 3.76], [3.28, 9.78, 8.94], [2.07, 9.5, 6.06], [5.11, 6.33, 6.87], [0.45, 0.23, 2.41], [8.82, 8.31, 10.01], [1.26, 2.08, 5.09], [2.12, 5.04, 5.25], [2.19, 1.48, 0.94], [8.53, 8.19, 4.65], [7.61, 9.31, 7.29], [4.92, 0.03, 7.16], [5.33, 5.82, 0.51], [9.09, 5.26, 5.56], [1.4, 7.77, 10.03], [10.07, 7.7, 7.26], [9.17, 3.87, 2.25], [7.31, 3.7, 8.24], [3.32, 0.49, 3.58], [3.57, 7.71, 4.11], [3.72, 3.8, 9.28]]}}, "density": {"method": "The volume that VASP's r²SCAN gave after the learned potential's quench.", "known_error": "Against 31 measured amorphous metals it was 3% high on average, and its root-mean-square error in a change was 9%.", "g_per_cm3": 6.2}, "resistivity": {"method": "Calculated by the Kubo–Greenwood formula, in r²SCAN without spin, by our plane-wave PAW DFT code, at 500 eV on a shifted 3×3×3 mesh. The formula's delta function is broadened to a half-width of 0.1 eV at 1/e of its height. The conductivity is averaged over the axes. The structure is VASP's relaxed one, with no thermal motion, so the temperature enters only by the Fermi function. Spin–orbit coupling, localisation beyond the cell, and a real sample's impurities, voids and surfaces are left out.", "known_error": "It narrowly missed our bar on 93 measured amorphous metals with under 40% of Mn, Fe and Co. It was about 10% low on average, and the root-mean-square error of the logarithm was 26% (32% among films), against 53% for one constant. By a split made afterwards, the 71 that are based on transition metals give 21% against 28%, with 83% of clearly different pairs in the right order, where our bar is 85%. All ten that measure over 300 µΩ cm came out at 0.4 to 0.7 of that. Only one of the 93 held nitrogen, and none was a boride or phosphide of an early transition metal.", "at_300_k_microohm_cm": 242.0, "at_other_broadenings_microohm_cm": {"0.05 eV": 276.0, "0.2 eV": 252.0, "0.4 eV": 255.0}, "notes_on_the_results": {"cautions": ["The ten checked alloys that were calculated at over 200 µΩ cm came out at 0.5 to 1.4 of their measured values, and mostly too low."]}}, "density_of_states": {"method": "Our sums over the same levels, in r²SCAN without spin, by our plane-wave PAW DFT code, each broadened by exp(−x²/s²) with s = 0.15 eV, and counting both spins.", "known_error": "It wasn't checked against measurements. A measured Sommerfeld coefficient is larger than the bare one, by the electrons' coupling to vibrations and spins.", "at_the_fermi_level_per_ev_and_atom": 0.52}, "notes_on_the_results": {"caution": ["Some or all of this alloy's cells have partly unmixed, into domains about as wide as a cell. So the values can depend on the cell's size, and needn't be a uniform glass's."]}, "run_times": ["r²SCAN ground state and Kubo–Greenwood sums in our DFT code (100 atoms): 140 s on 16 vCPUs (AMD EPYC)."]}